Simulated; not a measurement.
{"formula": "Cs2PdIrO6", "space_group": "P-3m1", "property": "effective masses", "method": {"name": "r²SCAN without spin–orbit coupling or phonons, as the bare bands' conductivity masses, averaged over each edge's carriers at 300 K", "program": "The DFT code and BoltzTraP2 26.3.1"}, "notes": ["A carrier's mass is the harmonic mean over directions.", "The distance to the next band is the least at one k-point, among the states within 0.1 eV of the edge.", "The masses are averaged over magnetic domains.", "Spin–orbit coupling on its heavy atoms can change the masses markedly.", "The moments are held in their order, which a real crystal may have lost at 300 K. Another order, even of nearly the same energy, can halve or double a heavy mass.", "The remaining notes are on the crystal's structure and ground state.", "With spin–orbit coupling a gap in r²SCAN is usually too narrow, so it needn't be nearer the real one than the gap without.", "The magnetic orders were compared without spin–orbit coupling, which is strong on Ir, and can change which is lowest.", "r²SCAN can choose the wrong magnetic order, or give one to a crystal that really has none."], "caution": "Some of these results are doubtful; see the notes after them.", "values": {"electron_mass_mₑ": 13, "electron_masses_by_direction_mₑ": {"in the ab plane": 11, "along c": 21}, "electron_density_of_states_mass_mₑ": 13, "effective_density_of_conduction_states_at_300_K_per_cm3": 1.2e+21, "distance_to_the_next_conduction_band_of_its_spin_eV": 0.0, "hole_mass_mₑ": 5.2, "hole_masses_by_direction_mₑ": {"in the ab plane": 7.2, "along c": 3.4}, "hole_density_of_states_mass_mₑ": 7.2, "effective_density_of_valence_states_at_300_K_per_cm3": 4.9e+20, "distance_to_the_next_valence_band_of_its_spin_eV": 0.0}, "structure": {"cell": {"a": 6.362, "c": 5.287}, "sites": [["Cs", "2d", "1/3", "2/3", 0.2311], ["Pd", "1a", 0, 0, 0], ["Ir", "1b", 0, 0, 0.5], ["O", "6i", 0.1338, 0.8662, 0.7389]], "relaxed_in": "r²SCAN", "starting_structure": "a calculated one from the Alexandria database"}, "ground_state": {"method": "r²SCAN", "program": "dft", "energy_above_hull_meV_per_atom": 6, "magnetic_order": "antiferromagnetic"}, "notes_on_the_results": {"notes": ["The gap of these bands, 0.93 eV, is well under HSE06's, 2.10, so their edges may be other states than the real ones, or have other shapes.", "The magnetic cell is twice as large as the crystal's primitive cell. That folds the bands, so the next band can be the same one, brought from another wavevector.", "The remaining notes are on the crystal's structure and ground state.", "Without a U, the gap in r²SCAN of a compound with moments on an open d shell can be several times too narrow."], "on_the_method": {"known_error": "We have no test on magnets or on bands as narrow as its electrons' and holes', whose masses depend strongly on the functional, and whose real carriers often hop as small polarons."}}, "run_times": {"this_property": ["r²SCAN single point with band energies, 4 runs (20 atoms, 144 k-points, spin-polarised): from 35 s (bands at 295 k-points) to 82 s (bands at 320 k-points) on 16 vCPUs, summing to 3.9 min.", "BoltzTraP2, band interpolation and Boltzmann transport (20 atoms, 12 bands, 305 irreducible k-points): 5 s on 4 vCPUs (Intel Xeon).", "Together these used 62 vCPU-minutes."]}}